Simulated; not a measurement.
{"formula": "Ti4RuCu", "space_group": "P4/mmm", "property": "electric field gradients and quadrupole couplings", "method": {"name": "r²SCAN", "program": "dft", "known_error": "In our tests on 74 crystals, 83 quadrupole couplings of various elements lay typically 10% from the measured ones, and within 25% four times in five, though small ones can be far off."}, "notes": ["The gradients are for atoms at rest. Vzz is the tensor's principal value of largest size. A coupling is the size of eQVzz/h, for the isotope's tabulated quadrupole moment Q (Stone, IAEA, INDC(NDS)-0833, 2021). A site's number counts its element's sites in the structure's order."], "caution": "Some of these results are doubtful; see the notes after them.", "values": {"sites": {"Ti1": {"Vzz_1e21_V_per_m2": 0.54, "asymmetry": 0.0, "isotope": "49Ti", "quadrupole_coupling_size_MHz": 3.22, "highest_NQR_line_MHz": 0.69}, "Ti2": {"Vzz_1e21_V_per_m2": 0.17, "asymmetry": 0.0, "isotope": "49Ti", "quadrupole_coupling_size_MHz": 1.02, "highest_NQR_line_MHz": 0.219}, "Ru": {"Vzz_1e21_V_per_m2": 2.0, "asymmetry": 0.0, "isotope": "101Ru", "quadrupole_coupling_size_MHz": 22.2, "highest_NQR_line_MHz": 6.66}, "Cu": {"Vzz_1e21_V_per_m2": -4.47, "asymmetry": 0.0, "Vzz_axis": "along c", "isotope": "63Cu", "quadrupole_coupling_size_MHz": 23.8, "highest_NQR_line_MHz": 11.9}}}, "structure": {"cell": {"a": 3.023, "c": 10.017}, "sites": [["Ti", "2g", 0, 0, 0.3357], ["Ti", "2h", 0.5, 0.5, 0.1535], ["Ru", "1a", 0, 0, 0], ["Cu", "1d", 0.5, 0.5, 0.5]], "relaxed_in": "r²SCAN", "starting_structure": "a calculated one from the Alexandria database"}, "ground_state": {"method": "r²SCAN", "program": "dft", "energy_above_hull_meV_per_atom": 29, "magnetic_order": "none"}, "notes_on_the_results": {"notes": ["By Löwdin's projections, Cu's d orbitals hold 9.67 electrons, and dxy + dx²−y² − (dxz + dyz)/2 − dz² is −0.02, with z along the axis of Vzz. These counts move charge from anions to cations, so they compare only between sites with like neighbours, and to about 0.03 electron. A positive imbalance makes Vzz more positive, but uneven p orbitals, which aren't counted, often outweigh it.", "At Ti1, Ti2 and Ru, a coarser mesh of k-points may change the gradient by up to a quarter, or by 0.04 × 10²¹ V/m² where it is small."]}, "run_times": {"this_property": ["r²SCAN single point with electric field gradients (6 atoms, 4,332 k-points): 15 s on 16 vCPUs (AMD EPYC).", "r²SCAN single point with electric field gradients (6 atoms, 2,048 k-points): 20 s on 4 vCPUs (AMD EPYC).", "r²SCAN single point (6 atoms, 972 k-points): 14 s on 4 vCPUs (AMD EPYC).", "Together these used 6.3 vCPU-minutes."]}}